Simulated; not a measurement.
{"material": "amorphous Zr₀.₉Dy₀.₁O₁.₉₅ on 4H-SiC", "family": "amorphous insulators on GaN and silicon carbide", "design": {"channel": "4H-SiC", "host": "Zr", "guest": "Dy", "share": 0.1, "nitrogen": 0}, "what": "one periodic stack of amorphous Zr₀.₉Dy₀.₁O₁.₉₅ and 4H-SiC(0001), with two interfaces", "formula": "Dy4Zr31C120H24O80Si120", "method": "Quenched from the melt with the learned potential PET-MAD, and partly relaxed in r²SCAN (our DFT code) with the channel's inner planes held. The barriers use this stack's line-up, HSE06 edges for the channel, and dielectric-dependent PBE0 edges for the vibrating glass. The channel is two mirrored halves, whose backs are capped with hydrogen and face each other across a gap.", "check_against_measurements": {"summary": "Barriers for holes were compared with 18 photoemission values from three groups, mostly of simple oxides on GaN. A change of insulator within one group's values was 0.63 eV off, against 1.03 eV for predicting no change, but among the metal oxides alone it was hardly better than predicting no change. Barriers for electrons failed the same check (1.6 eV off, no better than no change), and oxynitrides, the interface's own dipole and the other properties are unchecked.", "properties": {"barrier for holes": {"bar": "missed, with an error in a change of 0.63 eV, where 0.5 was allowed and predicting no change gives 1.03", "least_change_taken_as_resolved": "0.65 eV"}}, "failed": {"barrier for electrons": "an error in a change of 1.63 eV, against a bar of 0.50 and 1.60 for predicting no change"}}, "known_limit": "Against 12 measured cases on GaN and SiC, ten of this method's conduction edges were within about 0.8 eV, as often high as low. MgO's was about 3 eV too low, and that of an oxide of Al and Ti 1.5 eV too high. So a change in the barrier for electrons between insulators was no better than predicting none. Where our DFT code holds a lanthanide's 4f shell in the core, it uses pslibrary's PAW files with an added f projector. That projector was set by agreement with VASP, so a repeat in VASP isn't wholly independent.", "caveats": ["The learned potential treated Dy as Y. DFT has Dy with its 4f shell in the core, so the edges leave out any 4f levels.", "By our own rule, a cell is partly crystallised if its cations' strongest Bragg peak is over half a perfect crystal's. Glassy ones have 0.15 to 0.4 of it, and some lie between.", "The hybrid's gaps of these glasses can miss those of real films by about 2 eV either way. Silica's is 9.9 eV against a measured 8.9 (Afanas'ev and Stesmans, 2000), and MgO's barriers on GaN are 2.3 eV for holes and 0.1 for electrons, against a measured 1.2 and 2.8 (Supardan and colleagues, 2019)."], "quench_ps": 13.8, "partly_crystallised": false, "strongest_bragg_peak_of_the_cations": 0.311, "barriers_ev": {"electrons": 0.572, "holes": 1.789}, "r2scan_gap_at_one_k_point_ev": 2.991, "largest_force_left_ev_angstrom": 0.085, "structure_from_learned_potential": {"lattice_angstrom": [[9.228, 5.328, 0.0], [-9.228, 5.328, 0.0], [0.0, 0.0, 44.423]], "sites_fractional": [["Si", 0.0021, 0.5023, 0.6163], ["Si", 0.1654, 0.8359, 0.6163], ["Si", 0.9999, 0.0008, 0.6172], ["Si", 0.1662, 0.3345, 0.6165], ["Si", 0.3329, 0.671, 0.6175], ["Si", 0.3355, 0.1705, 0.6172], ["Si", 0.5005, 0.5005, 0.618], ["Si", 0.6612, 0.8308, 0.6163], ["Si", 0.4999, 0.0006, 0.6181], ["Si", 0.6677, 0.3363, 0.6172], ["Si", 0.8318, 0.6704, 0.6173], ["Si", 0.8328, 0.1712, 0.6175], ["C", 0.1673, 0.6697, 0.6029], ["C", 0.3339, 0.0026, 0.6035], ["C", 0.1674, 0.168, 0.603], ["C", 0.3348, 0.5036, 0.6037], ["C", 0.4975, 0.8348, 0.6026], ["C", 0.501, 0.3356, 0.6033], ["C", 0.6645, 0.6659, 0.6026], ["C", 0.8317, 0.0012, 0.6042], ["C", 0.665, 0.1682, 0.6033], ["C", 0.8343, 0.5029, 0.6034], ["C", 0.9991, 0.8346, 0.6026], ["C", 0.0002, 0.335, 0.6024], ["Si", 0.167, 0.6672, 0.5602], ["Si", 0.3336, 0.0006, 0.5606], ["Si", 0.1668, 0.1668, 0.5604], ["Si", 0.334, 0.5011, 0.5606], ["Si", 0.4992, 0.8334, 0.5602], ["Si", 0.5001, 0.3338, 0.5604], ["Si", 0.6659, 0.666, 0.5603], ["Si", 0.8329, 0.0002, 0.5608], ["Si", 0.666, 0.1667, 0.5606], ["Si", 0.8334, 0.5005, 0.5605], ["Si", 0.9997, 0.8334, 0.5602], ["Si", 0.9998, 0.3333, 0.5601], ["C", 0.1667, 0.5, 0.5462], ["C", 0.3333, 0.8333, 0.5462], ["C", 0.1667, 1.0, 0.5462], ["C", 0.3333, 0.3333, 0.5462], ["C", 0.5, 0.6667, 0.5462], ["C", 0.5, 0.1667, 0.5462], ["C", 0.6667, 0.5, 0.5462], ["C", 0.8333, 0.8333, 0.5462], ["C", 0.6667, 1.0, 0.5462], ["C", 0.8333, 0.3333, 0.5462], ["C", 0.0, 0.6667, 0.5462], ["C", 0.0, 0.1667, 0.5462], ["Si", 0.1667, 0.5, 0.5035], ["Si", 0.3333, 0.8333, 0.5035], ["Si", 0.1667, 1.0, 0.5035], ["Si", 0.3333, 0.3333, 0.5035], ["Si", 0.5, 0.6667, 0.5035], ["Si", 0.5, 0.1667, 0.5035], ["Si", 0.6667, 0.5, 0.5035], ["Si", 0.8333, 0.8333, 0.5035], ["Si", 0.6667, 1.0, 0.5035], ["Si", 0.8333, 0.3333, 0.5035], ["Si", 0.0, 0.6667, 0.5035], ["Si", 0.0, 0.1667, 0.5035], ["C", 0.1667, 0.6667, 0.4893], ["C", 0.3333, 0.0, 0.4893], ["C", 0.1667, 0.1667, 0.4893], ["C", 0.3333, 0.5, 0.4893], ["C", 0.5, 0.8333, 0.4893], ["C", 0.5, 0.3333, 0.4893], ["C", 0.6667, 0.6667, 0.4893], ["C", 0.8333, 0.0, 0.4893], ["C", 0.6667, 0.1667, 0.4893], ["C", 0.8333, 0.5, 0.4893], ["C", 0.0, 0.8333, 0.4893], ["C", 0.0, 0.3333, 0.4893], ["Si", 0.1667, 0.6667, 0.4468], ["Si", 0.3333, 0.0, 0.4468], ["Si", 0.1667, 0.1667, 0.4468], ["Si", 0.3333, 0.5, 0.4468], ["Si", 0.5, 0.8333, 0.4468], ["Si", 0.5, 0.3333, 0.4468], ["Si", 0.6667, 0.6667, 0.4468], ["Si", 0.8333, 0.0, 0.4468], ["Si", 0.6667, 0.1667, 0.4468], ["Si", 0.8333, 0.5, 0.4468], ["Si", 0.0, 0.8333, 0.4468], ["Si", 0.0, 0.3333, 0.4468], ["C", 1.0, 0.5, 0.4328], ["C", 0.1667, 0.8333, 0.4328], ["C", 0.0, 0.0, 0.4328], ["C", 0.1667, 0.3333, 0.4328], ["C", 0.3333, 0.6667, 0.4328], ["C", 0.3333, 0.1667, 0.4328], ["C", 0.5, 0.5, 0.4328], ["C", 0.6667, 0.8333, 0.4328], ["C", 0.5, 1.0, 0.4328], ["C", 0.6667, 0.3333, 0.4328], ["C", 0.8333, 0.6667, 0.4328], ["C", 0.8333, 0.1667, 0.4328], ["Si", 1.0, 0.5, 0.3902], ["Si", 0.1667, 0.8333, 0.3902], ["Si", 0.0, 0.0, 0.3902], ["Si", 0.1667, 0.3333, 0.3902], ["Si", 0.3333, 0.6667, 0.3902], ["Si", 0.3333, 0.1667, 0.3902], ["Si", 0.5, 0.5, 0.3902], ["Si", 0.6667, 0.8333, 0.3902], ["Si", 0.5, 1.0, 0.3902], ["Si", 0.6667, 0.3333, 0.3902], ["Si", 0.8333, 0.6667, 0.3902], ["Si", 0.8333, 0.1667, 0.3902], ["C", 0.1667, 0.6667, 0.376], ["C", 0.3333, 0.0, 0.376], ["C", 0.1667, 0.1667, 0.376], ["C", 0.3333, 0.5, 0.376], ["C", 0.5, 0.8333, 0.376], ["C", 0.5, 0.3333, 0.376], ["C", 0.6667, 0.6667, 0.376], ["C", 0.8333, 0.0, 0.376], ["C", 0.6667, 0.1667, 0.376], ["C", 0.8333, 0.5, 0.376], ["C", 0.0, 0.8333, 0.376], ["C", 0.0, 0.3333, 0.376], ["H", 0.1667, 0.6667, 0.3519], ["H", 0.3333, 0.0, 0.3519], ["H", 0.1667, 0.1667, 0.3519], ["H", 0.3333, 0.5, 0.3519], ["H", 0.5, 0.8333, 0.3519], ["H", 0.5, 0.3333, 0.3519], ["H", 0.6667, 0.6667, 0.3519], ["H", 0.8333, 0.0, 0.3519], ["H", 0.6667, 0.1667, 0.3519], ["H", 0.8333, 0.5, 0.3519], ["H", 0.0, 0.8333, 0.3519], ["H", 0.0, 0.3333, 0.3519], ["Si", 0.0008, 0.5012, 0.9982], ["Si", 0.1727, 0.8382, 0.9995], ["Si", 0.0024, 0.0038, 0.0003], ["Si", 0.1683, 0.338, 0.0009], ["Si", 0.3339, 0.6667, 0.0009], ["Si", 0.3347, 0.1709, 0.0003], ["Si", 0.5016, 0.501, 0.9999], ["Si", 0.666, 0.8345, 0.0005], ["Si", 0.5047, 0.0064, 0.0009], ["Si", 0.6682, 0.3348, 0.9974], ["Si", 0.8367, 0.6705, 0.9972], ["Si", 0.8376, 0.174, 0.0006], ["C", 0.1663, 0.668, 0.0135], ["C", 0.3354, 0.0041, 0.0142], ["C", 0.1678, 0.1697, 0.0143], ["C", 0.337, 0.5022, 0.0147], ["C", 0.5007, 0.8354, 0.0144], ["C", 0.5035, 0.3357, 0.0134], ["C", 0.6693, 0.6685, 0.0131], ["C", 0.8339, 0.0028, 0.0137], ["C", 0.671, 0.1731, 0.0141], ["C", 0.8338, 0.5021, 0.0121], ["C", 0.0028, 0.8357, 0.0129], ["C", 0.0022, 0.3384, 0.0146], ["Si", 0.1659, 0.6666, 0.0563], ["Si", 0.3333, 0.0004, 0.0567], ["Si", 0.1667, 0.1669, 0.0568], ["Si", 0.3341, 0.5003, 0.057], ["Si", 0.5, 0.8335, 0.0568], ["Si", 0.501, 0.3337, 0.0564], ["Si", 0.6672, 0.6667, 0.0562], ["Si", 0.8332, 0.0004, 0.0566], ["Si", 0.6676, 0.1686, 0.0566], ["Si", 0.8331, 0.5001, 0.0556], ["Si", 0.0003, 0.8333, 0.0561], ["Si", 0.0002, 0.3345, 0.0568], ["C", 0.1667, 0.5, 0.0707], ["C", 0.3333, 0.8333, 0.0707], ["C", 0.1667, 1.0, 0.0707], ["C", 0.3333, 0.3333, 0.0707], ["C", 0.5, 0.6667, 0.0707], ["C", 0.5, 0.1667, 0.0707], ["C", 0.6667, 0.5, 0.0707], ["C", 0.8333, 0.8333, 0.0707], ["C", 0.6667, 1.0, 0.0707], ["C", 0.8333, 0.3333, 0.0707], ["C", 0.0, 0.6667, 0.0707], ["C", 0.0, 0.1667, 0.0707], ["Si", 0.1667, 0.5, 0.1134], ["Si", 0.3333, 0.8333, 0.1134], ["Si", 0.1667, 1.0, 0.1134], ["Si", 0.3333, 0.3333, 0.1134], ["Si", 0.5, 0.6667, 0.1134], ["Si", 0.5, 0.1667, 0.1134], ["Si", 0.6667, 0.5, 0.1134], ["Si", 0.8333, 0.8333, 0.1134], ["Si", 0.6667, 1.0, 0.1134], ["Si", 0.8333, 0.3333, 0.1134], ["Si", 0.0, 0.6667, 0.1134], ["Si", 0.0, 0.1667, 0.1134], ["C", 0.1667, 0.6667, 0.1276], ["C", 0.3333, 0.0, 0.1276], ["C", 0.1667, 0.1667, 0.1276], ["C", 0.3333, 0.5, 0.1276], ["C", 0.5, 0.8333, 0.1276], ["C", 0.5, 0.3333, 0.1276], ["C", 0.6667, 0.6667, 0.1276], ["C", 0.8333, 0.0, 0.1276], ["C", 0.6667, 0.1667, 0.1276], ["C", 0.8333, 0.5, 0.1276], ["C", 0.0, 0.8333, 0.1276], ["C", 0.0, 0.3333, 0.1276], ["Si", 0.1667, 0.6667, 0.17], ["Si", 0.3333, 0.0, 0.17], ["Si", 0.1667, 0.1667, 0.17], ["Si", 0.3333, 0.5, 0.17], ["Si", 0.5, 0.8333, 0.17], ["Si", 0.5, 0.3333, 0.17], ["Si", 0.6667, 0.6667, 0.17], ["Si", 0.8333, 0.0, 0.17], ["Si", 0.6667, 0.1667, 0.17], ["Si", 0.8333, 0.5, 0.17], ["Si", 0.0, 0.8333, 0.17], ["Si", 0.0, 0.3333, 0.17], ["C", 1.0, 0.5, 0.1841], ["C", 0.1667, 0.8333, 0.1841], ["C", 0.0, 0.0, 0.1841], ["C", 0.1667, 0.3333, 0.1841], ["C", 0.3333, 0.6667, 0.1841], ["C", 0.3333, 0.1667, 0.1841], ["C", 0.5, 0.5, 0.1841], ["C", 0.6667, 0.8333, 0.1841], ["C", 0.5, 1.0, 0.1841], ["C", 0.6667, 0.3333, 0.1841], ["C", 0.8333, 0.6667, 0.1841], ["C", 0.8333, 0.1667, 0.1841], ["Si", 1.0, 0.5, 0.2267], ["Si", 0.1667, 0.8333, 0.2267], ["Si", 0.0, 0.0, 0.2267], ["Si", 0.1667, 0.3333, 0.2267], ["Si", 0.3333, 0.6667, 0.2267], ["Si", 0.3333, 0.1667, 0.2267], ["Si", 0.5, 0.5, 0.2267], ["Si", 0.6667, 0.8333, 0.2267], ["Si", 0.5, 1.0, 0.2267], ["Si", 0.6667, 0.3333, 0.2267], ["Si", 0.8333, 0.6667, 0.2267], ["Si", 0.8333, 0.1667, 0.2267], ["C", 0.1667, 0.6667, 0.2409], ["C", 0.3333, 0.0, 0.2409], ["C", 0.1667, 0.1667, 0.2409], ["C", 0.3333, 0.5, 0.2409], ["C", 0.5, 0.8333, 0.2409], ["C", 0.5, 0.3333, 0.2409], ["C", 0.6667, 0.6667, 0.2409], ["C", 0.8333, 0.0, 0.2409], ["C", 0.6667, 0.1667, 0.2409], ["C", 0.8333, 0.5, 0.2409], ["C", 0.0, 0.8333, 0.2409], ["C", 0.0, 0.3333, 0.2409], ["H", 0.1667, 0.6667, 0.265], ["H", 0.3333, 0.0, 0.265], ["H", 0.1667, 0.1667, 0.265], ["H", 0.3333, 0.5, 0.265], ["H", 0.5, 0.8333, 0.265], ["H", 0.5, 0.3333, 0.265], ["H", 0.6667, 0.6667, 0.265], ["H", 0.8333, 0.0, 0.265], ["H", 0.6667, 0.1667, 0.265], ["H", 0.8333, 0.5, 0.265], ["H", 0.0, 0.8333, 0.265], ["H", 0.0, 0.3333, 0.265], ["Zr", 0.2265, 0.4871, 0.9301], ["O", 0.9632, 0.5201, 0.8435], ["O", 0.6709, 0.343, 0.6546], ["O", 0.9237, 0.6937, 0.7908], ["Zr", 0.8348, 0.0107, 0.9367], ["O", 0.3435, 0.1746, 0.6549], ["O", 0.4459, 0.7042, 0.7633], ["O", 0.1237, 0.2791, 0.8251], ["Zr", 0.0245, 0.6904, 0.931], ["Zr", 0.3466, 0.9668, 0.738], ["Zr", 0.7199, 0.1987, 0.7488], ["O", 0.0341, 0.1342, 0.7663], ["O", 0.7155, 0.2804, 0.8831], ["Dy", 0.5162, 0.8935, 0.7955], ["Zr", 0.2219, 0.6095, 0.7538], ["O", 0.1939, 0.6643, 0.9131], ["O", 0.7549, 0.0274, 0.7632], ["O", 0.879, 0.5195, 0.9083], ["Zr", 0.5205, 0.8713, 0.6885], ["O", 0.7266, 0.926, 0.7002], ["O", 0.1468, 0.8651, 0.7108], ["O", 0.668, 0.8323, 0.9629], ["O", 0.27, 0.491, 0.8632], ["O", 0.7776, 0.834, 0.9093], ["Zr", 0.7197, 0.6955, 0.811], ["O", 0.2804, 0.335, 0.9123], ["O", 0.7232, 0.0893, 0.9138], ["O", 0.9917, 0.0963, 0.906], ["O", 0.4023, 0.2211, 0.8302], ["O", 0.5116, 0.0151, 0.9651], ["O", 0.6628, 0.3295, 0.9589], ["O", 0.5449, 0.0667, 0.8348], ["Zr", 0.1208, 0.2679, 0.8726], ["O", 0.6674, 0.2861, 0.7093], ["O", 0.524, 0.1061, 0.7734], ["O", 0.9206, 0.5589, 0.7015], ["O", 0.8347, 0.1952, 0.6537], ["O", 0.5057, 0.4979, 0.9622], ["O", 0.8803, 0.1126, 0.853], ["Zr", 0.8893, 0.031, 0.7288], ["O", 0.8777, 0.225, 0.7178], ["Zr", 0.8465, 0.6113, 0.7415], ["Zr", 0.2387, 0.2242, 0.7472], ["Zr", 0.9251, 0.4794, 0.7987], ["O", 0.3194, 0.78, 0.7134], ["O", 0.0559, 0.8551, 0.9054], ["O", 0.0291, 0.3581, 0.9072], ["Zr", 0.4952, 0.5526, 0.7471], ["O", 0.1651, 0.5135, 0.7079], ["O", 0.3258, 0.6731, 0.6557], ["O", 0.1633, 0.8378, 0.6538], ["Zr", 0.6233, 0.6625, 0.9287], ["O", 0.3372, 0.183, 0.9635], ["O", 0.5486, 0.0139, 0.7225], ["Zr", 0.9114, 0.101, 0.8043], ["O", 0.9895, 0.9555, 0.817], ["O", 0.2307, 0.0437, 0.7673], ["O", 0.399, 0.1482, 0.9058], ["O", 0.3753, 0.714, 0.8261], ["Zr", 0.3545, 0.0666, 0.8603], ["O", 0.7474, 0.4039, 0.7639], ["Dy", 0.9369, 0.913, 0.8695], ["Zr", 0.5206, 0.3285, 0.6892], ["O", 0.141, 0.5293, 0.7961], ["O", 0.0206, 0.5858, 0.7542], ["O", 0.8708, 0.813, 0.7206], ["O", 0.4154, 0.9225, 0.8853], ["O", 0.8225, 0.6819, 0.6538], ["O", 0.6359, 0.8089, 0.6525], ["O", 0.8465, 0.1844, 0.9635], ["Zr", 0.7927, 0.4897, 0.8647], ["O", 0.1843, 0.8424, 0.962], ["O", 0.0014, 0.0119, 0.9633], ["O", 0.6125, 0.4962, 0.9054], ["O", 0.6517, 0.5319, 0.7118], ["O", 0.3597, 0.143, 0.7125], ["O", 0.012, 0.9983, 0.6538], ["Zr", 0.1162, 0.8843, 0.7988], ["O", 0.694, 0.6489, 0.7653], ["O", 0.4546, 0.3435, 0.764], ["O", 0.0974, 0.123, 0.7107], ["O", 0.8532, 0.2625, 0.7925], ["Zr", 0.3078, 0.4911, 0.6815], ["O", 0.9964, 0.4983, 0.9607], ["Zr", 0.8365, 0.3185, 0.9248], ["O", 0.8434, 0.6763, 0.96], ["Zr", 0.6738, 0.0627, 0.8679], ["O", 0.3305, 0.6603, 0.9642], ["O", 0.7101, 0.4321, 0.8209], ["O", 0.1761, 0.1072, 0.8705], ["Zr", 0.7187, 0.7261, 0.6864], ["O", 0.2769, 0.8234, 0.7734], ["Zr", 0.4931, 0.3234, 0.9313], ["Zr", 0.2903, 0.4893, 0.8161], ["O", 0.8006, 0.6858, 0.8527], ["O", 0.6025, 0.8492, 0.8666], ["Zr", 0.3914, 0.7271, 0.8703], ["O", 0.506, 0.5476, 0.8113], ["O", 0.2086, 0.8947, 0.8371], ["O", 0.1698, 0.351, 0.9648], ["O", 0.1734, 0.3412, 0.6532], ["Dy", 0.3881, 0.8568, 0.934], ["Zr", 0.1272, 0.6808, 0.687], ["Zr", 0.5401, 0.2827, 0.7972], ["O", 0.4994, 0.9881, 0.6548], ["Dy", 0.1722, 0.0796, 0.9253], ["O", 0.2718, 0.4314, 0.763], ["Zr", 0.8471, 0.3418, 0.6835], ["Zr", 0.1693, 0.0224, 0.6822], ["O", 0.5014, 0.6648, 0.7038], ["O", 0.4959, 0.4896, 0.6558], ["O", 0.3654, 0.3832, 0.7113], ["O", 0.0093, 0.5066, 0.6534], ["O", 0.7179, 0.8833, 0.8107], ["O", 0.4443, 0.6634, 0.9132]]}, "structure_after_r2scan": {"lattice_angstrom": [[9.228, 5.328, 0.0], [-9.228, 5.328, 0.0], [0.0, 0.0, 44.423]], "sites_fractional": [["Si", 0.9999, 0.4994, 0.6164], ["Si", 0.1638, 0.8331, 0.6162], ["Si", 0.9986, 0.9986, 0.6171], ["Si", 0.1644, 0.3314, 0.6163], ["Si", 0.3312, 0.6682, 0.6174], ["Si", 0.3337, 0.1673, 0.617], ["Si", 0.4991, 0.498, 0.618], ["Si", 0.6595, 0.8281, 0.6164], ["Si", 0.4988, 0.9979, 0.618], ["Si", 0.666, 0.3335, 0.6172], ["Si", 0.8304, 0.6683, 0.6173], ["Si", 0.8316, 0.1687, 0.6175], ["C", 0.1655, 0.667, 0.603], ["C", 0.3326, 0.9999, 0.6035], ["C", 0.1661, 0.1658, 0.6029], ["C", 0.3332, 0.5011, 0.6037], ["C", 0.4964, 0.8325, 0.6025], ["C", 0.4995, 0.3331, 0.6033], ["C", 0.6634, 0.664, 0.6026], ["C", 0.8303, 0.9989, 0.6043], ["C", 0.664, 0.166, 0.6033], ["C", 0.8327, 0.5007, 0.6035], ["C", 0.9978, 0.8324, 0.6025], ["C", 0.999, 0.3328, 0.6024], ["Si", 0.1666, 0.6667, 0.5602], ["Si", 0.3334, 0.0001, 0.5606], ["Si", 0.1666, 0.1663, 0.5604], ["Si", 0.3339, 0.5007, 0.5606], ["Si", 0.499, 0.833, 0.5602], ["Si", 0.4999, 0.3333, 0.5605], ["Si", 0.6657, 0.6657, 0.5603], ["Si", 0.8328, 0.9998, 0.5609], ["Si", 0.6659, 0.1663, 0.5606], ["Si", 0.8331, 0.5001, 0.5606], ["Si", 0.9994, 0.8329, 0.5602], ["Si", 0.9997, 0.3331, 0.5602], ["C", 0.1667, 0.5, 0.5462], ["C", 0.3333, 0.8333, 0.5462], ["C", 0.1667, 1.0, 0.5462], ["C", 0.3333, 0.3333, 0.5462], ["C", 0.5, 0.6667, 0.5462], ["C", 0.5, 0.1667, 0.5462], ["C", 0.6667, 0.5, 0.5462], ["C", 0.8333, 0.8333, 0.5462], ["C", 0.6667, 1.0, 0.5462], ["C", 0.8333, 0.3333, 0.5462], ["C", 0.0, 0.6667, 0.5462], ["C", 0.0, 0.1667, 0.5462], ["Si", 0.1667, 0.5, 0.5035], ["Si", 0.3333, 0.8333, 0.5035], ["Si", 0.1667, 1.0, 0.5035], ["Si", 0.3333, 0.3333, 0.5035], ["Si", 0.5, 0.6667, 0.5035], ["Si", 0.5, 0.1667, 0.5035], ["Si", 0.6667, 0.5, 0.5035], ["Si", 0.8333, 0.8333, 0.5035], ["Si", 0.6667, 1.0, 0.5035], ["Si", 0.8333, 0.3333, 0.5035], ["Si", 0.0, 0.6667, 0.5035], ["Si", 0.0, 0.1667, 0.5035], ["C", 0.1667, 0.6667, 0.4893], ["C", 0.3333, 0.0, 0.4893], ["C", 0.1667, 0.1667, 0.4893], ["C", 0.3333, 0.5, 0.4893], ["C", 0.5, 0.8333, 0.4893], ["C", 0.5, 0.3333, 0.4893], ["C", 0.6667, 0.6667, 0.4893], ["C", 0.8333, 0.0, 0.4893], ["C", 0.6667, 0.1667, 0.4893], ["C", 0.8333, 0.5, 0.4893], ["C", 0.0, 0.8333, 0.4893], ["C", 0.0, 0.3333, 0.4893], ["Si", 0.1667, 0.6667, 0.4468], ["Si", 0.3333, 0.0, 0.4468], ["Si", 0.1667, 0.1667, 0.4468], ["Si", 0.3333, 0.5, 0.4468], ["Si", 0.5, 0.8333, 0.4468], ["Si", 0.5, 0.3333, 0.4468], ["Si", 0.6667, 0.6667, 0.4468], ["Si", 0.8333, 0.0, 0.4468], ["Si", 0.6667, 0.1667, 0.4468], ["Si", 0.8333, 0.5, 0.4468], ["Si", 0.0, 0.8333, 0.4468], ["Si", 0.0, 0.3333, 0.4468], ["C", 1.0, 0.5, 0.4328], ["C", 0.1667, 0.8333, 0.4328], ["C", 0.0, 0.0, 0.4328], ["C", 0.1667, 0.3333, 0.4328], ["C", 0.3333, 0.6667, 0.4328], ["C", 0.3333, 0.1667, 0.4328], ["C", 0.5, 0.5, 0.4328], ["C", 0.6667, 0.8333, 0.4328], ["C", 0.5, 1.0, 0.4328], ["C", 0.6667, 0.3333, 0.4328], ["C", 0.8333, 0.6667, 0.4328], ["C", 0.8333, 0.1667, 0.4328], ["Si", 1.0, 0.5, 0.3902], ["Si", 0.1667, 0.8333, 0.3902], ["Si", 0.0, 0.0, 0.3902], ["Si", 0.1667, 0.3333, 0.3902], ["Si", 0.3333, 0.6667, 0.3902], ["Si", 0.3333, 0.1667, 0.3902], ["Si", 0.5, 0.5, 0.3902], ["Si", 0.6667, 0.8333, 0.3902], ["Si", 0.5, 1.0, 0.3902], ["Si", 0.6667, 0.3333, 0.3902], ["Si", 0.8333, 0.6667, 0.3902], ["Si", 0.8333, 0.1667, 0.3902], ["C", 0.1667, 0.6667, 0.376], ["C", 0.3333, 0.0, 0.376], ["C", 0.1667, 0.1667, 0.376], ["C", 0.3333, 0.5, 0.376], ["C", 0.5, 0.8333, 0.376], ["C", 0.5, 0.3333, 0.376], ["C", 0.6667, 0.6667, 0.376], ["C", 0.8333, 0.0, 0.376], ["C", 0.6667, 0.1667, 0.376], ["C", 0.8333, 0.5, 0.376], ["C", 0.0, 0.8333, 0.376], ["C", 0.0, 0.3333, 0.376], ["H", 0.1667, 0.6667, 0.3519], ["H", 0.3333, 0.0, 0.3519], ["H", 0.1667, 0.1667, 0.3519], ["H", 0.3333, 0.5, 0.3519], ["H", 0.5, 0.8333, 0.3519], ["H", 0.5, 0.3333, 0.3519], ["H", 0.6667, 0.6667, 0.3519], ["H", 0.8333, 0.0, 0.3519], ["H", 0.6667, 0.1667, 0.3519], ["H", 0.8333, 0.5, 0.3519], ["H", 0.0, 0.8333, 0.3519], ["H", 0.0, 0.3333, 0.3519], ["Si", 0.0005, 0.498, 0.9984], ["Si", 0.1718, 0.835, 0.9995], ["Si", 0.0015, 0.0009, 0.0003], ["Si", 0.1672, 0.3345, 0.001], ["Si", 0.3324, 0.6632, 0.0008], ["Si", 0.3335, 0.1682, 0.0005], ["Si", 0.5014, 0.4982, 0.9999], ["Si", 0.6639, 0.8305, 0.0003], ["Si", 0.5031, 0.0036, 0.0007], ["Si", 0.6685, 0.3316, 0.9983], ["Si", 0.837, 0.6677, 0.9976], ["Si", 0.8363, 0.1701, 0.0006], ["C", 0.166, 0.6654, 0.0136], ["C", 0.3345, 0.0018, 0.0142], ["C", 0.1669, 0.1671, 0.0143], ["C", 0.3363, 0.4992, 0.0145], ["C", 0.4994, 0.8327, 0.0141], ["C", 0.5029, 0.333, 0.0135], ["C", 0.6689, 0.666, 0.013], ["C", 0.8326, 0.9994, 0.0135], ["C", 0.67, 0.1693, 0.0143], ["C", 0.8339, 0.4995, 0.0124], ["C", 0.0027, 0.8338, 0.013], ["C", 0.0012, 0.3349, 0.0145], ["Si", 0.1659, 0.666, 0.0563], ["Si", 0.333, 0.0001, 0.0566], ["Si", 0.1666, 0.1665, 0.0567], ["Si", 0.3341, 0.4998, 0.0568], ["Si", 0.4998, 0.833, 0.0566], ["Si", 0.5009, 0.3333, 0.0564], ["Si", 0.6672, 0.6663, 0.0562], ["Si", 0.8329, 0.9998, 0.0565], ["Si", 0.6674, 0.1677, 0.0566], ["Si", 0.8333, 0.4997, 0.0558], ["Si", 0.0005, 0.8331, 0.0561], ["Si", 1.0, 0.334, 0.0567], ["C", 0.1667, 0.5, 0.0707], ["C", 0.3333, 0.8333, 0.0707], ["C", 0.1667, 1.0, 0.0707], ["C", 0.3333, 0.3333, 0.0707], ["C", 0.5, 0.6667, 0.0707], ["C", 0.5, 0.1667, 0.0707], ["C", 0.6667, 0.5, 0.0707], ["C", 0.8333, 0.8333, 0.0707], ["C", 0.6667, 1.0, 0.0707], ["C", 0.8333, 0.3333, 0.0707], ["C", 0.0, 0.6667, 0.0707], ["C", 0.0, 0.1667, 0.0707], ["Si", 0.1667, 0.5, 0.1134], ["Si", 0.3333, 0.8333, 0.1134], ["Si", 0.1667, 1.0, 0.1134], ["Si", 0.3333, 0.3333, 0.1134], ["Si", 0.5, 0.6667, 0.1134], ["Si", 0.5, 0.1667, 0.1134], ["Si", 0.6667, 0.5, 0.1134], ["Si", 0.8333, 0.8333, 0.1134], ["Si", 0.6667, 1.0, 0.1134], ["Si", 0.8333, 0.3333, 0.1134], ["Si", 0.0, 0.6667, 0.1134], ["Si", 0.0, 0.1667, 0.1134], ["C", 0.1667, 0.6667, 0.1276], ["C", 0.3333, 0.0, 0.1276], ["C", 0.1667, 0.1667, 0.1276], ["C", 0.3333, 0.5, 0.1276], ["C", 0.5, 0.8333, 0.1276], ["C", 0.5, 0.3333, 0.1276], ["C", 0.6667, 0.6667, 0.1276], ["C", 0.8333, 0.0, 0.1276], ["C", 0.6667, 0.1667, 0.1276], ["C", 0.8333, 0.5, 0.1276], ["C", 0.0, 0.8333, 0.1276], ["C", 0.0, 0.3333, 0.1276], ["Si", 0.1667, 0.6667, 0.17], ["Si", 0.3333, 0.0, 0.17], ["Si", 0.1667, 0.1667, 0.17], ["Si", 0.3333, 0.5, 0.17], ["Si", 0.5, 0.8333, 0.17], ["Si", 0.5, 0.3333, 0.17], ["Si", 0.6667, 0.6667, 0.17], ["Si", 0.8333, 0.0, 0.17], ["Si", 0.6667, 0.1667, 0.17], ["Si", 0.8333, 0.5, 0.17], ["Si", 0.0, 0.8333, 0.17], ["Si", 0.0, 0.3333, 0.17], ["C", 1.0, 0.5, 0.1841], ["C", 0.1667, 0.8333, 0.1841], ["C", 0.0, 0.0, 0.1841], ["C", 0.1667, 0.3333, 0.1841], ["C", 0.3333, 0.6667, 0.1841], ["C", 0.3333, 0.1667, 0.1841], ["C", 0.5, 0.5, 0.1841], ["C", 0.6667, 0.8333, 0.1841], ["C", 0.5, 1.0, 0.1841], ["C", 0.6667, 0.3333, 0.1841], ["C", 0.8333, 0.6667, 0.1841], ["C", 0.8333, 0.1667, 0.1841], ["Si", 1.0, 0.5, 0.2267], ["Si", 0.1667, 0.8333, 0.2267], ["Si", 0.0, 0.0, 0.2267], ["Si", 0.1667, 0.3333, 0.2267], ["Si", 0.3333, 0.6667, 0.2267], ["Si", 0.3333, 0.1667, 0.2267], ["Si", 0.5, 0.5, 0.2267], ["Si", 0.6667, 0.8333, 0.2267], ["Si", 0.5, 1.0, 0.2267], ["Si", 0.6667, 0.3333, 0.2267], ["Si", 0.8333, 0.6667, 0.2267], ["Si", 0.8333, 0.1667, 0.2267], ["C", 0.1667, 0.6667, 0.2409], ["C", 0.3333, 0.0, 0.2409], ["C", 0.1667, 0.1667, 0.2409], ["C", 0.3333, 0.5, 0.2409], ["C", 0.5, 0.8333, 0.2409], ["C", 0.5, 0.3333, 0.2409], ["C", 0.6667, 0.6667, 0.2409], ["C", 0.8333, 0.0, 0.2409], ["C", 0.6667, 0.1667, 0.2409], ["C", 0.8333, 0.5, 0.2409], ["C", 0.0, 0.8333, 0.2409], ["C", 0.0, 0.3333, 0.2409], ["H", 0.1667, 0.6667, 0.265], ["H", 0.3333, 0.0, 0.265], ["H", 0.1667, 0.1667, 0.265], ["H", 0.3333, 0.5, 0.265], ["H", 0.5, 0.8333, 0.265], ["H", 0.5, 0.3333, 0.265], ["H", 0.6667, 0.6667, 0.265], ["H", 0.8333, 0.0, 0.265], ["H", 0.6667, 0.1667, 0.265], ["H", 0.8333, 0.5, 0.265], ["H", 0.0, 0.8333, 0.265], ["H", 0.0, 0.3333, 0.265], ["Zr", 0.2133, 0.4779, 0.9302], ["O", 0.9542, 0.5032, 0.8437], ["O", 0.6675, 0.3376, 0.6546], ["O", 0.9183, 0.6845, 0.7911], ["Zr", 0.8292, 0.0005, 0.9369], ["O", 0.3397, 0.1695, 0.6548], ["O", 0.4392, 0.6908, 0.7635], ["O", 0.1174, 0.2667, 0.8254], ["Zr", 0.0178, 0.6833, 0.9316], ["Zr", 0.341, 0.9581, 0.7382], ["Zr", 0.7124, 0.1881, 0.7491], ["O", 0.0262, 0.1219, 0.7665], ["O", 0.7033, 0.2685, 0.8845], ["Dy", 0.5127, 0.8831, 0.7954], ["Zr", 0.2154, 0.5996, 0.7538], ["O", 0.1858, 0.6555, 0.9129], ["O", 0.7457, 0.0155, 0.7637], ["O", 0.8712, 0.5104, 0.9088], ["Zr", 0.5153, 0.8645, 0.6881], ["O", 0.7208, 0.9168, 0.7], ["O", 0.1384, 0.8557, 0.711], ["O", 0.6611, 0.8239, 0.9626], ["O", 0.2563, 0.4823, 0.8627], ["O", 0.7733, 0.8222, 0.9098], ["Zr", 0.7092, 0.6748, 0.8118], ["O", 0.2627, 0.3264, 0.9108], ["O", 0.715, 0.0762, 0.9143], ["O", 0.9833, 0.0844, 0.9057], ["O", 0.3951, 0.2032, 0.8296], ["O", 0.5073, 0.0113, 0.9648], ["O", 0.6653, 0.3242, 0.9598], ["O", 0.5398, 0.0501, 0.8349], ["Zr", 0.1118, 0.2582, 0.8729], ["O", 0.6613, 0.2778, 0.7095], ["O", 0.5175, 0.098, 0.7738], ["O", 0.9148, 0.5506, 0.7017], ["O", 0.832, 0.1902, 0.6537], ["O", 0.5078, 0.4924, 0.9621], ["O", 0.8704, 0.0973, 0.853], ["Zr", 0.8804, 0.0198, 0.7291], ["O", 0.8699, 0.2144, 0.7181], ["Zr", 0.8402, 0.6017, 0.7417], ["Zr", 0.2295, 0.2127, 0.7469], ["Zr", 0.9192, 0.4668, 0.7987], ["O", 0.3145, 0.7738, 0.7131], ["O", 0.0558, 0.8507, 0.9058], ["O", 0.0164, 0.3465, 0.9071], ["Zr", 0.4872, 0.5404, 0.7465], ["O", 0.1606, 0.5081, 0.7076], ["O", 0.3229, 0.6687, 0.6556], ["O", 0.1608, 0.8337, 0.6537], ["Zr", 0.61, 0.6524, 0.9277], ["O", 0.3355, 0.1805, 0.9635], ["O", 0.5432, 0.0053, 0.7229], ["Zr", 0.9042, 0.0869, 0.8048], ["O", 0.9881, 0.948, 0.8178], ["O", 0.2234, 0.0329, 0.7672], ["O", 0.3949, 0.1442, 0.9062], ["O", 0.3713, 0.7025, 0.8258], ["Zr", 0.3447, 0.0549, 0.8611], ["O", 0.7424, 0.3931, 0.7643], ["Dy", 0.9344, 0.9011, 0.87], ["Zr", 0.515, 0.3191, 0.6889], ["O", 0.134, 0.5167, 0.7959], ["O", 0.0142, 0.5755, 0.7543], ["O", 0.8589, 0.7997, 0.7216], ["O", 0.4067, 0.9142, 0.8856], ["O", 0.8207, 0.6787, 0.6539], ["O", 0.6307, 0.8025, 0.6525], ["O", 0.8423, 0.1764, 0.9634], ["Zr", 0.7858, 0.4771, 0.8652], ["O", 0.1827, 0.835, 0.962], ["O", 0.9986, 0.0068, 0.9632], ["O", 0.6016, 0.485, 0.9056], ["O", 0.644, 0.5221, 0.7116], ["O", 0.3534, 0.1325, 0.7121], ["O", 0.0107, 0.9954, 0.6536], ["Zr", 0.1109, 0.8751, 0.7993], ["O", 0.6821, 0.627, 0.7661], ["O", 0.4452, 0.3311, 0.7631], ["O", 0.0882, 0.1082, 0.7111], ["O", 0.847, 0.2514, 0.793], ["Zr", 0.3032, 0.4851, 0.6811], ["O", 0.9973, 0.493, 0.9608], ["Zr", 0.828, 0.307, 0.9253], ["O", 0.847, 0.6715, 0.9606], ["Zr", 0.6644, 0.0474, 0.8683], ["O", 0.3277, 0.654, 0.9641], ["O", 0.7024, 0.4248, 0.821], ["O", 0.1713, 0.0978, 0.8709], ["Zr", 0.7109, 0.7163, 0.6861], ["O", 0.2726, 0.813, 0.7734], ["Zr", 0.4987, 0.3138, 0.9327], ["Zr", 0.2826, 0.477, 0.8164], ["O", 0.7953, 0.673, 0.8535], ["O", 0.5892, 0.8343, 0.8674], ["Zr", 0.3762, 0.7156, 0.8701], ["O", 0.4962, 0.5258, 0.8123], ["O", 0.1994, 0.8811, 0.8379], ["O", 0.1671, 0.3435, 0.9647], ["O", 0.1702, 0.3358, 0.653], ["Dy", 0.3837, 0.8475, 0.9345], ["Zr", 0.1216, 0.675, 0.6869], ["Zr", 0.5326, 0.2768, 0.7967], ["O", 0.498, 0.9848, 0.6548], ["Dy", 0.1696, 0.0785, 0.9255], ["O", 0.2633, 0.4197, 0.762], ["Zr", 0.8417, 0.3344, 0.6835], ["Zr", 0.1651, 0.0142, 0.6818], ["O", 0.4949, 0.6574, 0.7037], ["O", 0.4942, 0.4868, 0.6558], ["O", 0.3574, 0.3727, 0.7105], ["O", 0.0053, 0.5016, 0.6536], ["O", 0.7115, 0.8646, 0.8105], ["O", 0.4317, 0.6518, 0.9126]]}, "definitions": "The barrier for holes is the channel's valence edge less the insulator's, and that for electrons is the insulator's conduction edge less the channel's. By our own rule, the glass's valence edge passes over one filled level for every 20 anions, which in oxides usually puts it 0.2 to 0.7 eV under the highest, and with nitrogen can put it further. Its conduction edge passes over up to as many empty levels that are spread over fewer than ten atoms.", "run_times": ["r²SCAN and HSE06 on the channel's crystal in our DFT code (8 atoms): 8 s on 16 vCPUs (Intel Xeon).", "melt, quench and vibrations of the glass with PET-MAD, 6 runs (103 atoms): 957 to 1,817 s each on 4 vCPUs (AMD EPYC, Intel Xeon).", "r²SCAN relaxation of the glass in our DFT code, 6 runs (103 atoms): 109 to 394 s each on 16 vCPUs (AMD EPYC, Intel Xeon).", "levels of the glass in our DFT code, once with HSE06 and twice with dielectric-dependent PBE0, 6 runs (103 atoms): 258 to 409 s each on 16 vCPUs (AMD EPYC, Intel Xeon).", "melt and quench of the insulator on the channel with PET-MAD, 10 runs (283 atoms): 1,146 to 1,542 s each on 16 vCPUs (AMD EPYC).", "r²SCAN relaxation of the stack in our DFT code, 10 runs (379 atoms): 193 to 1,032 s each on 16 vCPUs (AMD EPYC, Intel Xeon)."]}